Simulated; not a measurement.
{"fragment": "SiOC(CH3)(CHC(CH3)(O))", "formula": "SiC5H7O2", "face": "MnP-type RhSi(011)", "about": "Part of a network of reactions for the thermal atomic layer deposition of RhSi on itself. The slab was cut from the crystal at rev-vdW-DF2's lattice (a = 5.570, b = 3.107, c = 6.393 Å), and is 7.0 Å thick, with its lowest 50% of atoms held and Si outermost. In rev-vdW-DF2 it had the lowest surface energy of 38 endings of 9 low-index faces that aren't polar, each in its smallest cell, at chemical potentials midway between those of the film's equilibria with its two neighbouring solids. In rev-vdW-DF2's tests of this slab with Cl, CO and an adatom, a finer k-mesh than the energies' moved an energy of adsorption by up to 0.02 eV (1.2%), and more held layers by 0.05 eV (3.8%), where the percentages are of those energies' mean size. The film is taken to be this form of the crystal, though it may grow in another, or be amorphous.", "method": "Plane-wave PAW DFT. rev-vdW-DF2 made the structures and vibrations, from starts that learned potentials proposed, and r²SCAN+rVV10, optB88-vdW and RPBE are single points on those structures. optB88-vdW is close kin to rev-vdW-DF2, so their agreement shows little, and RPBE has no dispersion, so it binds large fragments too weakly. A star marks what is adsorbed. Each fragment is alone in its cell on a clean face, where a film that grows is crowded and rough. Energies are electronic, with no zero-point energy unless they say so. The slab is Rh48Si48, with its lowest 48 atoms held, in a cell of 1.58 nm² by 25 Å, with a dipole correction. Its k-mesh is 2×2 shifted for structures and 2×2 shifted for energies, which are extrapolated from a Gaussian smearing of 0.2 eV. Each energy had a search for lower electronic states. rev-vdW-DF2's also tested for a magnet, and the other methods have spin only where it found one. Free molecules and solids were relaxed in rev-vdW-DF2 too, in cells and meshes of their own, and each method has one cutoff for them and the slab. Atoms count as bonded within 1.22 times the sum of their covalent radii plus 0.1 Å, and hollows of different stacking aren't told apart. Wavenumbers are with the slab held still, so by the reduced mass the stretch of a bond to one of its atoms is too low, by up to about half where that atom is much the lighter.", "search": "The learned potential PET-MAD relaxed 64 starts, which were made by docking it at random sites. It then tried 32 changes to the lowest. Another learned potential relaxed 96 more starts. DFT relaxed 6 of the proposed structures. Its state came from none of those searches' starts, but from a second search or a saddle's descent.", "known_errors": ["Against 9 binding energies of H, O and small molecules on Ru, Rh and Ir, derived from measurements, the mean absolute error was 0.33 eV (29% of the mean size) in rev-vdW-DF2, 0.49 (43%) in r²SCAN+rVV10, 0.33 (29%) in optB88-vdW and 0.29 (25%) in RPBE. In rev-vdW-DF2, all of them were too strong. RPBE's error is mostly that of NH₃ and two alkanes, which it binds too weakly or not at all. In rev-vdW-DF2, 7 differences between them of over 0.2 eV (0.61 on average) were 25% off, and 100% had the right sign. So rev-vdW-DF2 missed our pass mark (0.2 eV and 25%, with differences under 50% off and 85% right in sign). Trends between faces are barely tested. No measured case had a halogen, a precursor or a large ligand, or was on Mo or a compound.", "A random 75 early fragments were searched again, about three times as hard and from another seed. In rev-vdW-DF2 that found a state over 0.1 eV lower (3% of a mean formation energy) in 6 of them, by at most 0.8 eV. The larger ones among them had had about 50 to 65 starts on PET-MAD, where later ones have 112."], "first_starts_that_became_something_else_on_PET-MAD": {"cyclo[C(CH3)CHC(CH3)OSiO]*": 6, "acac* + Si*": 3, "Si(C(CH3)(CHC(CH3)(O)))(O)*": 1}, "formation_energy_eV": {"reaction": "5 CH4(g) + 2 H2O(g) + SiH4(g) → SiOC(CH3)(CHC(CH3)(O))* + 10.5 H2(g)", "rev-vdW-DF2": 2.94, "r²SCAN+rVV10": 3.49, "optB88-vdW": 2.8, "RPBE": 5.4, "range": "2.60 eV, 71% of their mean size (0.69 eV without RPBE)", "signs": "agree"}, "in_rev-vdW-DF2": {"bonded": "O to 1 Si; C to 1 Si; Si to 2 Rh and 1 Si", "bonds_to_the_slab_Å": {"O6–Si(s)": [1.69], "C9–Si(s)": [1.97], "Si15–Rh(s)": [2.29, 2.29], "Si15–Si(s)": [2.9]}, "own_bonds_Å": {"C1–C5": 1.5, "C5–O6": 1.38, "C5–C7": 1.36, "C7–C9": 1.5, "C9–C10": 1.52, "C9–O14": 1.48, "O14–Si15": 1.64}, "bader_charge_e": -0.67, "bader_charges_e": {"C1": 0.03, "C5": 0.49, "O6": -1.35, "C7": -0.05, "C9": -0.15, "C10": 0.04, "O14": -1.3, "Si15": 1.5}, "work_function_eV": {"clean": 4.84, "with_it": 4.65}, "d_band_centre_of_the_bonded_atoms_when_clean_eV": -2.07, "largest_move_of_a_slab_atom_Å": 0.25, "poses_and_their_eV_above_it_on_the_structures_mesh": [["O to 1 Si; C to 1 Si; Si to 2 Rh and 1 Si", 0.0], ["O to 1 Si; C to 1 Si; Si to 2 Rh", 0.15], ["O to 1 Si; C to 1 Si; Si to 3 Rh and 2 Si", 0.22], ["O to 1 Si; Si to 3 Rh and 2 Si", 0.26], ["O to 1 Si; C to 1 Si; Si to 3 Rh and 2 Si", 0.29], ["C to 1 Rh; O to 1 Si; C to 1 Si; Si to 3 Rh and 2 Si", 0.32]], "structure_Å": "C1 0.00 0.00 2.92; H2 0.74 0.14 2.11; H3 0.24 0.73 3.71; H4 0.10 -1.01 3.33; C5 -1.38 0.26 2.41; O6 -1.51 1.54 1.89; C7 -2.39 -0.64 2.52; H8 -2.08 -1.60 2.95; C9 -3.85 -0.59 2.17; C10 -4.64 -1.61 2.98; H11 -4.56 -1.39 4.06; H12 -5.70 -1.59 2.69; H13 -4.25 -2.63 2.80; O14 -4.47 0.72 2.46; Si15 -4.85 1.66 1.18; Si(s) -1.49 1.74 0.21; Si(s) -3.93 -0.93 0.23; Rh(s) -3.73 1.39 -0.80; Rh(s) -6.35 2.42 -0.37"}, "run_times": ["a search for a fragment's poses with the learned potential PET-MAD (111 atoms): 415 s on 16 vCPUs (AMD EPYC).", "relaxations with a learned potential, and not DFT (111 atoms): 25 s on one shared H100.", "rev-vdW-DF2 relaxation of a slab, 7 runs (96 to 111 atoms): 34 to 236 s each on 16 vCPUs (AMD EPYC).", "rev-vdW-DF2 single point on a slab, with a search for lower electronic states, 3 runs (96 to 111 atoms): 30 to 250 s each on 16 vCPUs (AMD EPYC).", "r²SCAN+rVV10 single point on a slab, with a search for lower electronic states, 2 runs (96 to 111 atoms): 138 to 156 s each on 16 vCPUs (AMD EPYC).", "optB88-vdW single point on a slab, with a search for lower electronic states, 2 runs (96 to 111 atoms): 26 to 42 s each on 16 vCPUs (AMD EPYC).", "RPBE single point on a slab, with a search for lower electronic states, 2 runs (96 to 111 atoms): 19 to 37 s each on 16 vCPUs (AMD EPYC).", "rev-vdW-DF2 force constants of an adsorbate by finite differences in the DFT code, 3 runs (111 atoms): 572 to 609 s each on 16 vCPUs (AMD EPYC)."]}